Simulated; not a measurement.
{"formula": "Sc5Hf5Si6", "space_group": "Amm2", "property": "orbital make-up of the electronic states", "method": {"name": "r²SCAN, with Löwdin's projections of the states", "program": "our DFT code", "known_error": "In our tests on 61 crystals, our DFT code and VASP agreed within 0.05 eV on a centre and 1 point on a share nine times in ten, but another choice of orbitals often changes a share by 10 to 60% of itself, and typically moves a centre by 0.1 eV, or by 0.3 for an early metal's d and 0.7 for a metal's p."}, "notes": ["Our DFT code projects the states on free atoms' orbitals, made orthogonal by Löwdin's method, and our own script averages over energy, so counts and shares are approximate.", "A shell's centre is the mean energy of the middle 80% of its filled states, over all its element's atoms, and its marks are the means around their 10% and 90% points. Its count includes its share of the bonds, so a formally empty shell has one too.", "Energies are from the Fermi level, and states are counted down to −17 eV. A shell may have gaps between its marks, so its centre is a mean and needn't be a level. Weight in a distant band can pull a mark far out, and the centre too.", "Densities of states are of both spins, and are converged to about 5%, except beside narrow peaks and in dips. Those at the Fermi level are averaged over about 0.1 eV, so beside a steep edge they take in its tail.", "The rest of the states lies in shells that aren't named, such as most elements' outer s, or in no orbital, as between the atoms. Most metals' empty p shells aren't projected on, so their neighbours' counts and shares take in part of that weight.", "The d shell of Sc is wide enough to take in part of the neighbours' states, so its weight in the filled states and at the Fermi level can be too high.", "These states are calculated without spin–orbit coupling, which would split Hf 5d."], "structure": {"cell": {"a": 5.662, "b": 13.656, "c": 7.871}, "sites": [["Sc", "2a", 0, 0, 0], ["Sc", "4d", 0, 0.1225, 0.3688], ["Sc", "4e", 0.5, 0.1223, 0.1245], ["Hf", "2b", 0.5, 0, 0.4939], ["Hf", "8f", 0.2505, 0.1661, 0.7448], ["Si", "2a", 0, 0, 0.6398], ["Si", "2b", 0.5, 0, 0.8501], ["Si", "4d", 0, 0.1979, 0.0481], ["Si", "4e", 0.5, 0.1966, 0.443]], "relaxed_in": "r²SCAN", "starting_structure": "a calculated one from the Materials Project"}, "values": {"filled_shells": {"Sc 3d": {"electrons_per_atom": 1.8, "centre_eV": -1.45, "lower_mark_eV": -5.1, "upper_mark_eV": -0.2}, "Hf 5d": {"electrons_per_atom": 3.2, "centre_eV": -2.15, "lower_mark_eV": -6.2, "upper_mark_eV": -0.3}, "Si 3p": {"electrons_per_atom": 3.2, "centre_eV": -2.7, "lower_mark_eV": -4.8, "upper_mark_eV": -1.2}}, "states_at_the_fermi_level_per_eV_per_atom": 0.72, "mean_states_per_eV_per_atom_in_ranges_from_the_fermi_level": {"−1.5 to 0 eV": 0.73, "−0.3 to 0 eV": 0.78, "0 to 0.3 eV": 0.64, "0 to 1.5 eV": 0.64}, "shares_at_the_fermi_level_percent": {"Hf 5d": 51, "Sc 3d": 36, "Si 3p": 7, "the rest": 6}, "states_at_the_fermi_level_per_eV_per_atom_of_its_element": {"Sc 3d": 0.82, "Hf 5d": 1.19, "Si 3p": 0.12}}, "ground_state": {"method": "r²SCAN", "program": "our DFT code", "energy_above_hull_meV_per_atom": 52, "magnetic_order": "none"}, "notes_on_the_results": {"notes": ["Within 1.5 eV of the Fermi level the density of states, per eV and atom and averaged over about 0.1 eV, is highest (1.10) at −1.40 eV. It stays above half of that from −1.93 to −1.12 eV, which reaches beyond those 1.5 eV. Within 1.5 eV of the Fermi level it is lowest (0.41) at +0.65 eV."]}, "run_times": {"this_property": ["Our DFT code, r²SCAN single point with density of states (16 atoms, 175 k-points, 1,200-point k-mesh for the density of states): 3.1 min on 16 vCPUs (Intel Xeon)."]}}